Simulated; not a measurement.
{"formula": "K2CuBr4", "space_group": "P4/mmm", "property": "electric field gradients and quadrupole couplings", "method": {"name": "r²SCAN+U+rVV10 (U = 3 eV on Cu)", "program": "dft", "known_error": "In our tests on 74 crystals, none a known magnet or with a U, 83 quadrupole couplings lay typically 10% from the measured ones, but small ones can be far off, and in four salts with nearly degenerate d orbitals Fe's Mössbauer splittings were mostly 1.6 to 3 times too large."}, "notes": ["The gradients are for atoms at rest. Vzz is the tensor's principal value of largest size. A coupling is the size of eQVzz/h, for the isotope's tabulated quadrupole moment Q (Stone, IAEA, INDC(NDS)-0833, 2021).", "The gradients are those of the magnetic state, whose order, uneven filling of the orbitals or slight distortion can give a site a gradient or an asymmetry that the structure's symmetry forbids. Where it makes a site's atoms differ, the largest is given. An NQR line leaves out the hyperfine field of that order, which would split it.", "The remaining notes are on the crystal's structure and ground state.", "A non-collinear magnetic order, of which none was calculated, may be lower.", "In our tests on five chlorides and bromides, the gap in r²SCAN with a U was up to 1.5 eV too narrow.", "r²SCAN+U+rVV10 can choose the wrong magnetic order, or give one to a crystal that really has none."], "caution": "The crystal's structure or ground state is in some doubt; see the notes after the results.", "structure": {"cell": {"a": 7.398, "c": 4.189}, "sites": [["K", "2e", 0, 0.5, 0.5], ["Cu", "1a", 0, 0, 0], ["Br", "4j", 0.2319, 0.2319, 0]], "relaxed_in": "r²SCAN+U+rVV10 (U = 3 eV on Cu)", "starting_structure": "a calculated one, made by putting other elements into a structure from the Materials Project or the Crystallography Open Database and relaxing it with the learned potential PET-OMat"}, "values": {"sites": {"K": {"Vzz_1e21_V_per_m2": 0.32, "asymmetry": 0.66, "isotope": "39K", "quadrupole_coupling_size_MHz": 0.46, "highest_NQR_line_MHz": 0.246}, "Cu": {"Vzz_1e21_V_per_m2": -4.91, "asymmetry": 0.0, "Vzz_axis": "along c", "isotope": "63Cu", "quadrupole_coupling_size_MHz": 26.1, "highest_NQR_line_MHz": 13.0}, "Br": {"Vzz_1e21_V_per_m2": 28.1, "asymmetry": 0.24, "isotope": "79Br", "quadrupole_coupling_size_MHz": 210, "highest_NQR_line_MHz": 106}}}, "ground_state": {"method": "r²SCAN+U+rVV10", "program": "dft", "energy_above_hull_meV_per_atom": 21, "magnetic_order": "antiferromagnetic"}, "notes_on_the_results": {"notes": ["By Löwdin's projections, Cu's d orbitals hold 9.56 electrons, and dxy + dx²−y² − (dxz + dyz)/2 − dz² is −0.39, with z along the axis of Vzz. These counts move charge from anions to cations, so they compare only between sites with like neighbours, and to about 0.03 electron. A positive imbalance makes Vzz more positive, but uneven p orbitals, which aren't counted, often outweigh it.", "The remaining notes are on the crystal's structure and ground state.", "Learned potentials relaxed some other structures of this formula and put them higher, and DFT didn't calculate them, so one may still be lower.", "The electrons with a U may settle in several states, and this is the lowest that a search found in this cell."]}, "run_times": {"this_property": ["r²SCAN+U+rVV10 single point with electric field gradients (14 atoms, 96 k-points, spin-polarised): 16 s on 16 vCPUs (AMD EPYC).", "r²SCAN+U+rVV10 single point (14 atoms, 96 k-points, spin-polarised): 19 s on 16 vCPUs (AMD EPYC).", "Together these used 9.3 vCPU-minutes."]}}